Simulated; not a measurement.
{"formula": "TlIrH2Cl8", "space_group": "P-1", "property": "Bader charges", "method": {"name": "r²SCAN+rVV10, with Bader's analysis of the density", "program": "our DFT code", "known_error": "In our tests on over 100 crystals, our DFT code's and VASP's mean charges of an element differed by 0.01 e in the median, and by about 0.3 e at most, in perchlorates, where our DFT code's match a calculation with all the electrons."}, "notes": ["Sites are numbered by element in the order of the structure's list, and are given only where an element's atoms differ by 0.05 e or more.", "A Bader charge is not an oxidation state: in a salt it's usually smaller, and in an alloy it also counts how the atoms share the space.", "Our own script averages the atoms' charges, and gives any maximum of the density on a bond between two like atoms of a non-metal or metalloid to those atoms.", "The values leave out spin–orbit coupling.", "The remaining notes are on the crystal's structure and ground state.", "In our tests on compounds of Rh, Ir, Pd, Pt or Au with oxygen or a halogen, the gap in r²SCAN+rVV10 was typically 30 to 50% narrower than HSE06's, which may itself be too wide."], "values": {"mean_charges_e": {"Tl": 1.3, "Ir": 1.1, "H": 0.42, "Cl": -0.4}, "charges_of_unlike_sites_e": {"Cl1": -0.38, "Cl2": -0.38, "Cl3": -0.41, "Cl4": -0.44}, "mean_basin_volumes_Å3": {"Tl": 19.0, "Ir": 14.5, "H": 2.6, "Cl": 28.9}}, "structure": {"cell": {"a": 5.939, "b": 6.256, "c": 7.32, "alpha": 88.79, "beta": 89.17, "gamma": 87.13}, "sites": [["Tl", "1a", 0, 0, 0], ["Ir", "1b", 0, 0, 0.5], ["H", "2i", 0.2591, 0.3151, 0.2384], ["Cl", "2i", 0.211, 0.8173, 0.2764], ["Cl", "2i", 0.2347, 0.8493, 0.7253], ["Cl", "2i", 0.2363, 0.2906, 0.4695], ["Cl", "2i", 0.2774, 0.3303, 0.0395]], "relaxed_in": "r²SCAN+rVV10", "starting_structure": "a calculated one from the Alexandria database"}, "ground_state": {"method": "r²SCAN+rVV10", "program": "our DFT code", "energy_above_hull_meV_per_atom": 41, "magnetic_order": "none"}, "run_times": {"this_property": ["Our DFT code, r²SCAN+rVV10 single point with Bader charges (12 atoms, 144 k-points): 16 s on 16 vCPUs (Intel Xeon)."]}}